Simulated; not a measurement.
{"formula": "LaYCu4Sn4", "space_group": "P4mm", "property": "relaxed structure and formation energy", "method": {"name": "r²SCAN", "program": "dft", "known_error": "On alloys and other crystals with few anions or none in our tests, it missed measured formation enthalpies by 0.05 eV per atom and volumes by 1.5% on average. Its competing phases and elements may have used any of our builds. Put on one zero, their energies agreed within 0.13 meV per atom in nine of ten, but about one magnetic run in fifty ended in another state."}, "notes": ["A learned potential took the relaxation's first steps, and DFT finished it. No distortion of lower symmetry was looked for, except any that an order of spins or orbitals brings, so the crystal may be unstable against one.", "The values with spin–orbit coupling rest on a further run, with no atom moved. All the others leave it out.", "The hull is built from a list of measured and predicted phases of these elements, in the same method. Most of those were relaxed by a learned potential and then loosely by DFT, which in a few left the potential's cell as it was.", "In our tests the cohesive energies of 22 transition metals missed by 0.4 eV per atom on average, and a compound carries its elements' errors in proportion.", "The states at the Fermi level are averaged over about 0.1 eV.", "A label such as Cu1 counts that element's sites, in the structure's order.", "Our list of phases has no other structure of this formula, so none was compared.", "r²SCAN puts grey tin, the reference for Sn, about 0.1 eV per atom too far below white tin, the metal (against the real difference in Mehl et al., arXiv:2010.07168). So a metal's formation energy can be about 0.1 eV too high for each Sn atom, as our fit to measured intermetallics also finds, with a wide scatter. That changes its energy above the hull only where elemental Sn is a competing phase."], "structure": {"cell": {"a": 4.434, "c": 10.614}, "sites": [["La", "1a", 0, 0, 0], ["Y", "1b", 0.5, 0.5, 0.4739], ["Cu", "1a", 0, 0, 0.6073], ["Cu", "1b", 0.5, 0.5, 0.8797], ["Cu", "2c", 0.5, 0, 0.2474], ["Sn", "1a", 0, 0, 0.3728], ["Sn", "1b", 0.5, 0.5, 0.1193], ["Sn", "2c", 0.5, 0, 0.7387]], "relaxed_in": "r²SCAN", "before_relaxation": {"source": "a guess, made by putting other elements into another crystal's structure, and relaxing or resizing it with learned potentials", "space_group": "P4mm", "cell": {"a": 4.428, "c": 10.564}, "sites": [["La", "1a", 0, 0, 0], ["Y", "1b", 0.5, 0.5, 0.4733], ["Cu", "1a", 0, 0, 0.6042], ["Cu", "1b", 0.5, 0.5, 0.8744], ["Cu", "2c", 0.5, 0, 0.2436], ["Sn", "1a", 0, 0, 0.3701], ["Sn", "1b", 0.5, 0.5, 0.1138], ["Sn", "2c", 0.5, 0, 0.7353]]}}, "values": {"formation_energy_eV_per_atom": -0.433, "energy_above_hull_meV_per_atom": 25, "cohesive_energy_eV_per_atom": 4.1, "band_gap_eV": 0.0, "states_at_fermi_level_per_eV_per_atom": 0.32, "unenhanced_sommerfeld_coefficient_mJ_per_K2_per_mol_of_atoms": 0.75, "density_g_per_cm3": 7.61, "volume_Å3_per_atom": 20.87, "magnetic_order": "none", "formation_energy_with_spin_orbit_eV_per_atom": -0.433, "band_gap_with_spin_orbit_eV": 0.0, "states_at_fermi_level_with_spin_orbit_per_eV_per_atom": 0.32, "dimensions_of_bonding": 3, "is_polar": true, "nearest_neighbours_Å": {"Cu–Sn": 2.49, "Y–Cu": 3.27, "La–Sn": 3.38}, "neighbours": {"La": "8 Sn (4 at 3.38 and 4 at 3.55 Å) and 8 Cu (4 at 3.39 and 4 at 3.44 Å) [1 more Sn at 3.96 Å]", "Y": "8 Cu (4 at 3.27 and 4 at 3.44 Å) and 8 Sn (4 at 3.31 and 4 at 3.58 Å) [1 more Sn at 3.76 Å]", "Cu1": "5 Sn (1 at 2.49 and 4 at 2.62 Å) and 4 Y at 3.44 Å", "Cu2": "5 Sn (1 at 2.54 and 4 at 2.67 Å) and 4 La at 3.39 Å", "Cu3": "4 Sn (2 at 2.59 and 2 at 2.60 Å), 4 Cu at 3.14 Å, 2 Y at 3.27 Å and 2 La at 3.44 Å", "Sn1": "5 Cu (1 at 2.49 and 4 at 2.59 Å) and 4 Y at 3.31 Å", "Sn2": "5 Cu (1 at 2.54 and 4 at 2.60 Å) and 4 La at 3.38 Å", "Sn3": "4 Cu (2 at 2.62 and 2 at 2.67 Å), 4 Sn at 3.14 Å, 2 La at 3.55 Å and 2 Y at 3.58 Å [distorted cuboctahedron]"}, "lowest_mixture_of_other_formulas": [{"formula": "LaCu2Sn2", "space_group": "P4/nmm", "share_of_atoms": 0.5, "formation_energy_eV_per_atom": -0.501, "structure_is_from": "the Materials Project"}, {"formula": "Y3Cu4Sn4", "space_group": "Immm", "share_of_atoms": 0.367, "formation_energy_eV_per_atom": -0.567, "structure_is_from": "the Materials Project"}, {"formula": "Cu", "share_of_atoms": 0.067}, {"formula": "Sn", "share_of_atoms": 0.067}], "energy_above_that_mixture_meV_per_atom": 25}, "notes_on_the_results": {"notes": ["The formation energy is relative to double hcp La, hcp Y (ferromagnetic in r²SCAN, unlike the real metal; the moments lower that metal by about 40 meV per Y atom), fcc Cu and grey Sn.", "The relaxed crystal is itself among the listed phases, one built by analogy with a form of LaGdCu₄Sn₄.", "No lower state came from starting with parallel spins."]}, "run_times": {"relaxation_and_ground_state": ["The learned potential PET-MAD, first guess at the structure, which DFT may not use (10 atoms): 10 s on 4 vCPUs (AMD EPYC).", "r²SCAN single point, 5 runs (10 atoms): from 11 s (144 k-points, light settings) to 26 s (432 k-points) on 4 vCPUs (AMD EPYC), summing to 1.7 min.", "r²SCAN relaxation, 2 runs (10 atoms): 14 s (196 k-points, 5 steps) and 17 s (432 k-points, 4 steps) on 16 vCPUs (AMD EPYC).", "r²SCAN single point with band energies (10 atoms, 256 k-points, bands at 121 k-points): 15 s on 16 vCPUs (AMD EPYC).", "r²SCAN single point with density of states (10 atoms, 147 k-points, 1,176-point k-mesh for the density of states): 12 s on 16 vCPUs (AMD EPYC).", "r²SCAN+SOC single point with density of states (10 atoms, 147 k-points, 1,176-point k-mesh for the density of states): 41 s on 16 vCPUs (AMD EPYC).", "Together these used 34 vCPU-minutes."]}}